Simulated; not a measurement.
{"material": "Hf0.5Zr0.5O2 with Mg on 6.25% of the cation sites and compensating vacancies on 3.12% of the O sites, as a (111) film at 0% biaxial strain", "wanted": "its permittivity, stiffness and piezoelectric constants", "series": ["Hf0.5Zr0.5O2 with n Mg on cation sites and n anion vacancies, in a cell of 32 formula units, as a (111) film at 0% strain: the number n changes", "Hf0.5Zr0.5O2 with 2 X on cation sites and 2 anion vacancies, in a cell of 32 formula units, as a (111) film at 0% strain: the element X changes", "Fluorite oxides with 2 Mg on cation sites and 2 anion vacancies, in a cell of 32 formula units, as a (111) film at 0% strain: the host changes", "Hf0.5Zr0.5O2 with 2 Mg on cation sites and 2 anion vacancies, in a cell of 32 formula units, as a (111) film: the strain changes"], "method": "Plane-wave PAW DFT in our DFT code, at 0 K, in a neutral periodic cell of 32 formula units, Hf15Zr15Mg2O62, with a smooth cutoff centred at 570 eV (510 in HSE06). Structures were searched with the learned potential PET-MAD, and relaxed on the forces of r²SCAN+rVV10. The cations are in one fixed quasi-random arrangement. Vacancies and guest anions are on the lowest sites that a search of each stress-free phase found. The search for the tetragonal phase leans against forms in which Hf and Zr lose their eighth bond, so such a form can lie lower. The film is a bulk cell with no surfaces, whose plane is held at this strain from the same composition's stress-free polar phase (positive is tensile). It can stretch and shear out of that plane. The other phases are clamped to that plane, each in the lowest of the orientations that fit it best. One that wasn't found may last in an orientation that fits less well. Values in r²SCAN, PBEsol and LDA are each relaxed again in that functional, on its own lattice. Gaps are between the last filled and the first empty level on four k-points that include Γ, after a search for lower electronic states, and HSE06's are on the r²SCAN+rVV10 structures. Optical permittivities and Born charges are by perturbation theory, on k-points that our DFT code refines. The ions' harmonic response, the stiffness and the Berry phases are by finite differences on the k-point (¼, ¼, ¼).", "definitions": "Permittivities are relative and at fixed strain, stiffnesses are at fixed field, and piezoelectric constants are the proper ones. All are those of one domain, with no part from moving walls, hopping defects or a change of phase. Axes 1, 2 and 3 are x, y and z, which lie along or near each cell's a, b and c. In the polar phase a is the long axis, and c points along the polarisation as counted from the fluorite structure. The tetragonal phase has a cell like the fluorite's, and its fourfold axis is that of its largest shift, which is usually a. d33f is along the normal of the film, with the plane across it clamped. A mean is a third of the trace. Stiffnesses are the slopes of the stress in the strained state, and C13 is that of σ3. The effective polar frequency is that at which one vibration with all the Born charges' strength would give the ions' part of the permittivity. The shifts are means along axis 3, for a field or a strain along it, and linearity is tested only there. Coordinations are Hoppe's effective ones.", "known_errors": ["Mean errors of r²SCAN+rVV10 against measurements at room temperature, with marks that were set beforehand: monoclinic and polar fluorites' static permittivity, 17% on 4 values (mark 25%); bulk yttria-stabilised zirconia's static permittivity, 21% on 4 values (mark 20%) and 44% on 1 change with doping, which misses; doped tetragonal and cubic films' static permittivity, 41% on 6 values (mark 25%), which misses; yttria-stabilised zirconia's optical permittivity, 9% on 1 value (mark 10%).", "For HfO2 and its alloys alone, the sizes were off by these amounts: static permittivity −31 to +145% (8 values).", "For ZrO2 and its alloys alone, the sizes were off by these amounts: static permittivity −11 to +27% (6 values); optical permittivity +9% (1 value).", "Laboratories differ by up to about half on these permittivities. Stiffnesses, piezoelectric constants, strained films and uncompensated vacancies weren't checked against measurements.", "Against denser k-meshes, in one or two doped cells, the semilocal permittivities, stiffnesses and e33 moved by 0.2% at most, and the shears' e by under 2%, but the one k-point splits tetragonal HfO2's two equal principal values by up to 6%.", "In 16 polar cells VASP, along our DFT code's patterns of shifts, differed on average by 2.9% in the ions' part of ε33, 3.7% in e33 and 0.6% in C33.", "In 3 doped hafnias, the standard deviation between two or three quasi-random arrangements was 0 to 2% in the monoclinic phase's mean static permittivity, 1 to 5% in the polar one's, 18 to 39% in the tetragonal one's and 7 to 43% in e33.", "In 5 doped zirconias, the standard deviation between two or three quasi-random arrangements was 0 to 1% in the monoclinic phase's mean static permittivity, 1 to 10% in the polar one's, 2 to 7% in the tetragonal one's and 3 to 32% in e33."], "doubts": ["Some of these results are doubtful; see the notes after them."], "phases": {"polar orthorhombic (Pca2₁)": {"mean_static_permittivity": {"r²SCAN+rVV10": 23.1, "r²SCAN": 23.5, "PBEsol": 24.3, "LDA": 23.3}, "static_permittivity_normal_to_the_film": {"r²SCAN+rVV10": 23.7, "r²SCAN": 24.0, "PBEsol": 24.8, "LDA": 24.2}, "static_permittivity_11_22_33": {"r²SCAN+rVV10": [19.6, 23.7, 25.8], "r²SCAN": [20.0, 24.5, 26.1], "PBEsol": [20.8, 25.5, 26.6], "LDA": [19.8, 24.1, 26.0]}, "mean_optical_permittivity": {"r²SCAN+rVV10": 4.75, "r²SCAN": 4.72, "PBEsol": 5.16, "LDA": 5.16}, "e33_C_per_m2": {"r²SCAN+rVV10": -0.91, "r²SCAN": -0.82, "PBEsol": -0.89, "LDA": -0.99}, "e31_C_per_m2": {"r²SCAN+rVV10": -0.69, "r²SCAN": -1.02, "PBEsol": -0.72, "LDA": -0.19}, "e32_C_per_m2": {"r²SCAN+rVV10": -1.17, "r²SCAN": -1.17, "PBEsol": -1.12, "LDA": -1.06}, "e15_C_per_m2": {"r²SCAN+rVV10": -0.01, "r²SCAN": -0.07, "PBEsol": -0.02, "LDA": 0.09}, "e24_C_per_m2": {"r²SCAN+rVV10": 0.7, "r²SCAN": 0.67, "PBEsol": 0.72, "LDA": 0.81}, "d33f_pm_per_V": {"r²SCAN+rVV10": -0.36, "r²SCAN": -0.93, "PBEsol": -0.6, "LDA": 0.48}, "C11_C22_C33_GPa": {"r²SCAN+rVV10": [352, 385, 392], "r²SCAN": [338, 381, 391], "PBEsol": [338, 367, 375], "LDA": [361, 388, 391]}, "C23_C13_C12_GPa": {"r²SCAN+rVV10": [131, 110, 140], "r²SCAN": [129, 103, 131], "PBEsol": [127, 108, 136], "LDA": [137, 122, 152]}, "C44_C55_C66_GPa": {"r²SCAN+rVV10": [76, 78, 103], "r²SCAN": [76, 74, 100], "PBEsol": [71, 74, 98], "LDA": [73, 80, 104]}, "gap_eV": {"r²SCAN+rVV10": 4.25, "r²SCAN": 4.29, "PBEsol": 3.78, "LDA": 3.78, "HSE06": 5.37}, "lattice_constants_A": {"r²SCAN+rVV10": [5.229, 5.051, 5.064], "r²SCAN": [5.246, 5.063, 5.077], "PBEsol": [5.224, 5.046, 5.058], "LDA": [5.176, 5.008, 5.016]}, "what_explains_them_in_r²SCAN+rVV10": {"angles_deg": [90.1, 90.0, 89.8], "volume_per_cation_site_A3": 33.44, "density_g_per_cm3": 7.893, "by_element": {"Mg": {"coordination": 5.1, "bond_A": 2.078, "bader_charge_e": 1.77, "mean_born_charge_e": 2.28, "shift_against_O_pm_per_MV_per_cm": 0.9, "shift_against_O_pm_per_percent_of_strain": -1.02}, "Hf": {"coordination": 6.6, "bond_A": 2.123, "bader_charge_e": 2.72, "mean_born_charge_e": 5.17, "shift_against_O_pm_per_MV_per_cm": 0.87, "shift_against_O_pm_per_percent_of_strain": -0.77}, "Zr": {"coordination": 6.6, "bond_A": 2.141, "bader_charge_e": 2.69, "mean_born_charge_e": 5.28, "shift_against_O_pm_per_MV_per_cm": 0.92, "shift_against_O_pm_per_percent_of_strain": -0.7}, "O": {"coordination": 3.4, "bond_A": 2.129, "bader_charge_e": -1.37, "mean_born_charge_e": -2.6}}, "mean_stress_in_the_plane_GPa": 0.0, "anions'_mean_polar_shift_A": 0.244, "vacancies'_and_guest_anions'_sites": [{"what": "anion vacancy", "bonded_sites": ["Hf", "Mg", "Zr"], "nearest_dopant_A": 2.2, "nearest_vacancy_A": 3.0}, {"what": "anion vacancy", "bonded_sites": ["Hf", "Mg", "Zr"], "nearest_dopant_A": 2.0, "nearest_vacancy_A": 3.0}], "effective_polar_frequency_per_cm": 300, "ions'_part_of_the_permittivity_33": {"linear": 21.1, "between fields of ±1 MV/cm": 21.2}, "with_the_ions_clamped": {"e33_C_per_m2": 0.54, "C33_GPa": 439}, "ions'_part_of_e33_C_per_m2": {"linear": -1.45, "between strains of ±0.5%": -1.45}}}, "tetragonal (P4₂/nmc)": {"orientation": "It has its fourfold axis at about 55° to the film's normal.", "mean_static_permittivity": {"r²SCAN+rVV10": 31.9, "r²SCAN": 34.4, "PBEsol": 34.4, "LDA": 30.7}, "static_permittivity_normal_to_the_film": {"r²SCAN+rVV10": 31.1, "r²SCAN": 33.8, "PBEsol": 33.7, "LDA": 29.4}, "static_permittivity's_principal_values": {"r²SCAN+rVV10": [20.5, 33.7, 41.4], "r²SCAN": [20.6, 34.7, 47.9], "PBEsol": [21.9, 35.9, 45.3], "LDA": [21.9, 33.7, 36.6]}, "mean_optical_permittivity": {"r²SCAN+rVV10": 4.78, "r²SCAN": 4.75, "PBEsol": 5.2, "LDA": 5.21}, "gap_eV": {"r²SCAN+rVV10": 4.61, "r²SCAN": 4.63, "PBEsol": 4.1, "LDA": 4.1, "HSE06": 5.77}, "lattice_constants_A": {"r²SCAN+rVV10": [5.086, 5.137, 5.061], "r²SCAN": [5.098, 5.157, 5.075], "PBEsol": [5.08, 5.129, 5.056], "LDA": [5.039, 5.077, 5.013]}, "share_of_Hf_and_Zr_with_eight_bonds_of_those_that_vacancies_allow": {"r²SCAN+rVV10": 0.62, "r²SCAN": 0.53, "PBEsol": 0.62, "LDA": 0.71}, "what_explains_them_in_r²SCAN+rVV10": {"angles_deg": [89.2, 91.7, 90.5], "volume_per_cation_site_A3": 33.04, "density_g_per_cm3": 7.99, "by_element": {"Mg": {"coordination": 5.1, "bond_A": 2.051, "bader_charge_e": 1.77, "mean_born_charge_e": 2.23, "shift_against_O_pm_per_MV_per_cm": 1.19}, "Hf": {"coordination": 6.5, "bond_A": 2.127, "bader_charge_e": 2.73, "mean_born_charge_e": 5.19, "shift_against_O_pm_per_MV_per_cm": 1.19}, "Zr": {"coordination": 7.0, "bond_A": 2.161, "bader_charge_e": 2.7, "mean_born_charge_e": 5.32, "shift_against_O_pm_per_MV_per_cm": 1.13}, "O": {"coordination": 3.5, "bond_A": 2.14, "bader_charge_e": -1.37, "mean_born_charge_e": -2.61}}, "mean_stress_in_the_plane_GPa": -0.3, "anions'_mean_tetragonal_shift_along_a_b_c_A": [0.0, 0.23, 0.01], "vacancies'_and_guest_anions'_sites": [{"what": "anion vacancy", "bonded_sites": ["Hf", "Mg", "Zr", "Zr"], "nearest_dopant_A": 2.1, "nearest_vacancy_A": 5.7}, {"what": "anion vacancy", "bonded_sites": ["Hf", "Hf", "Mg", "Zr"], "nearest_dopant_A": 2.1, "nearest_vacancy_A": 5.7}], "effective_polar_frequency_per_cm": 247, "ions'_part_of_the_permittivity_33": {"linear": 28.9, "between fields of ±1 MV/cm": 29.0}}}, "monoclinic (P2₁/c)": {"orientation": "It has its long axis (when stress-free) at about 55° to the film's normal, its twofold axis at about 55° to the film's normal and the normal within its acute angle.", "mean_static_permittivity": {"r²SCAN+rVV10": 28.6, "r²SCAN": 25.6, "PBEsol": 26.0}, "static_permittivity_normal_to_the_film": {"r²SCAN+rVV10": 24.9, "r²SCAN": 22.4, "PBEsol": 23.7}, "static_permittivity's_principal_values": {"r²SCAN+rVV10": [17.8, 26.0, 42.1], "r²SCAN": [16.8, 23.6, 36.3], "PBEsol": [17.9, 24.4, 35.6]}, "mean_optical_permittivity": {"r²SCAN+rVV10": 4.62, "r²SCAN": 4.57, "PBEsol": 4.99}, "gap_eV": {"r²SCAN+rVV10": 4.36, "r²SCAN": 4.31, "PBEsol": 3.86, "HSE06": 5.51}, "lattice_constants_A": {"r²SCAN+rVV10": [5.078, 5.145, 5.325], "r²SCAN": [5.082, 5.174, 5.376], "PBEsol": [5.068, 5.153, 5.341]}, "no_value": {"LDA": "It relaxed to a structure nearer to the tetragonal phase. It ended 0.21 Å rms from the pure tetragonal phase, with 0 atoms over 0.7 Å from its sites, and 11% of the way to the antipolar phase."}, "what_explains_them_in_r²SCAN+rVV10": {"angles_deg": [86.3, 88.8, 90.5], "volume_per_cation_site_A3": 34.7, "density_g_per_cm3": 7.607, "by_element": {"Mg": {"coordination": 5.0, "bond_A": 2.09, "bader_charge_e": 1.77, "mean_born_charge_e": 2.26, "shift_against_O_pm_per_MV_per_cm": 0.58}, "Hf": {"coordination": 6.2, "bond_A": 2.116, "bader_charge_e": 2.72, "mean_born_charge_e": 5.15, "shift_against_O_pm_per_MV_per_cm": 0.55}, "Zr": {"coordination": 6.2, "bond_A": 2.133, "bader_charge_e": 2.69, "mean_born_charge_e": 5.25, "shift_against_O_pm_per_MV_per_cm": 0.54}, "O": {"coordination": 3.2, "bond_A": 2.125, "bader_charge_e": -1.37, "mean_born_charge_e": -2.59}}, "mean_stress_in_the_plane_GPa": 3.6, "vacancies'_and_guest_anions'_sites": [{"what": "anion vacancy", "bonded_sites": ["Hf", "Mg", "Zr"], "nearest_dopant_A": 2.0, "nearest_vacancy_A": 6.0}, {"what": "anion vacancy", "bonded_sites": ["Hf", "Mg", "Zr"], "nearest_dopant_A": 2.0, "nearest_vacancy_A": 6.0}], "effective_polar_frequency_per_cm": 258, "ions'_part_of_the_permittivity_33": {"linear": 13.5, "between fields of ±1 MV/cm": 13.5}}}}, "r²SCAN+rVV10_structure_of_the_polar_phase": {"cell_A": [[10.459, 0.011, -0.028], [0.019, 10.102, -0.028], [0.019, 0.011, 10.127]], "fractional_positions": {"Mg": "0.9793 0.9586 0.0103; 0.7623 0.5075 0.7325", "Hf": "0.9833 0.9909 0.5064; 0.0152 0.7586 0.2521; 0.9812 0.4985 0.5007; 0.0253 0.2791 0.7407; 0.7323 0.7570 0.4954; 0.7363 0.2631 0.5110; 0.5154 0.7539 0.7482; 0.5157 0.7588 0.2493; 0.4932 0.4895 0.0005; 0.4851 0.4902 0.4997; 0.5240 0.2640 0.7529; 0.2619 0.9874 0.2539; 0.2307 0.7588 0.0016; 0.2327 0.7601 0.5032; 0.2525 0.2599 0.9859", "Zr": "0.0099 0.7574 0.7544; 0.9818 0.4876 0.9956; 0.0066 0.2621 0.2638; 0.7483 0.9835 0.7443; 0.7697 0.9914 0.2452; 0.7340 0.7544 0.9944; 0.7653 0.4937 0.2518; 0.7435 0.2559 0.0034; 0.4811 0.9916 0.0035; 0.4813 0.9911 0.5012; 0.5200 0.2569 0.2536; 0.2579 0.9896 0.7585; 0.2711 0.4997 0.7483; 0.2652 0.4928 0.2434; 0.2382 0.2565 0.4961", "O": "0.8620 0.8795 0.8721; 0.8784 0.8554 0.6236; 0.8669 0.8593 0.3765; 0.8781 0.8387 0.1280; 0.9314 0.5881 0.8247; 0.8171 0.5939 0.5557; 0.9349 0.5896 0.3180; 0.8139 0.5836 0.0653; 0.8953 0.3172 0.8857; 0.8848 0.3641 0.6271; 0.8653 0.3564 0.3807; 0.8859 0.3603 0.1322; 0.8307 0.1018 0.5976; 0.9318 0.0929 0.3358; 0.8523 0.0987 0.0814; 0.6034 0.8966 0.8716; 0.6284 0.8898 0.6203; 0.6135 0.8948 0.3721; 0.6336 0.8940 0.1212; 0.6839 0.6703 0.8138; 0.5641 0.6604 0.5651; 0.6830 0.6633 0.3161; 0.5664 0.6598 0.0706; 0.6225 0.3878 0.8815; 0.6313 0.3944 0.6268; 0.6182 0.3932 0.3787; 0.6366 0.3914 0.1288; 0.6871 0.1524 0.8307; 0.5757 0.1512 0.5834; 0.6853 0.1566 0.3319; 0.5770 0.1508 0.0808; 0.3613 0.8569 0.8770; 0.3787 0.8571 0.6277; 0.3652 0.8536 0.3763; 0.3812 0.8554 0.1265; 0.4379 0.5895 0.8213; 0.3191 0.5919 0.5680; 0.4340 0.5876 0.3148; 0.3165 0.5849 0.0645; 0.3746 0.3603 0.8703; 0.3866 0.3537 0.6229; 0.3655 0.3577 0.3708; 0.3911 0.3532 0.1196; 0.4172 0.1059 0.8347; 0.3166 0.0924 0.5782; 0.4274 0.0928 0.3260; 0.3048 0.0911 0.0767; 0.1103 0.8881 0.8809; 0.1292 0.8966 0.6290; 0.1156 0.8935 0.3804; 0.1318 0.8907 0.1310; 0.1850 0.6637 0.8195; 0.0679 0.6619 0.5730; 0.1854 0.6588 0.3237; 0.0730 0.6463 0.0792; 0.1313 0.4021 0.8693; 0.1361 0.3981 0.6203; 0.1138 0.3964 0.3718; 0.1329 0.3519 0.1168; 0.1495 0.1482 0.8439; 0.0723 0.1590 0.5777; 0.1761 0.1555 0.3197"}}, "notes_on_the_results": {"doubts": ["In every method the tetragonal cell has distorted with the cell's own period, and only 53 to 71% of the Hf and Zr that could have eight bonds keep them. That can halve its permittivity.", "In every method the monoclinic cell lies 35 to 43% of the way from the pure phase to the tetragonal phase, so its permittivity can be far from an undistorted one's."]}, "run_times": ["one phase's search with PET-MAD, and its r²SCAN+rVV10 relaxations in our DFT code, 3 runs (94 atoms): 1,218 to 1,842 s each on 4 vCPUs (AMD EPYC).", "one phase's search with PET-MAD, and its r²SCAN+rVV10 relaxations in our DFT code, 3 runs (94 atoms): 1,594 to 2,554 s each on 8 vCPUs (AMD EPYC).", "one phase's r²SCAN+rVV10 relaxations in our DFT code as a clamped film, with starts and steps from PET-MAD, 3 runs (94 atoms): 254 to 758 s each on 8 vCPUs (Intel Xeon).", "r²SCAN+rVV10 relaxations and responses to fields and strains, for 3 phases, in our DFT code (94 atoms): 9,073 s on 16 vCPUs (Intel Xeon).", "the phases relaxed again in r²SCAN, in our DFT code, with steps from PET-MAD (94 atoms): 287 s on 8 vCPUs (Intel Xeon).", "r²SCAN relaxations and responses to fields and strains, for 3 phases, in our DFT code (94 atoms): 3,043 s on 16 vCPUs (Intel Xeon Platinum 8488C).", "the phases relaxed again in PBEsol, in our DFT code, with steps from PET-MAD (94 atoms): 183 s on 8 vCPUs (Intel Xeon).", "PBEsol relaxations and responses to fields and strains, for 3 phases, in our DFT code (94 atoms): 2,663 s on 16 vCPUs (Intel Xeon).", "the phases relaxed again in LDA, in our DFT code, with steps from PET-MAD (94 atoms): 543 s on 8 vCPUs (Intel Xeon).", "LDA relaxations and responses to fields and strains, for 2 phases, in our DFT code (94 atoms): 1,606 s on 16 vCPUs (Intel Xeon).", "HSE06 single points in our DFT code, with a search for lower electronic states (94 atoms): 28 s on one H100."]}